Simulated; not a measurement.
{"formula": "La5Ta2O12", "space_group": "C2/m", "property": "surface energy and band edges", "of": {"face": "(1 1 -1)", "termination": "La, with 3 O at 0.19 Å beneath it as cut"}, "method": {"name": "r²SCAN on a slab, with HSE06 for the band edges that are marked so", "program": "dft"}, "notes": ["Those differ slightly, which adds to the error of any difference between the runs, and can by itself fail a check.", "The cut breaks 9.6 La–O (2.44 to 2.45 Å) and 3.2 Ta–O (2.03 Å) bonds per nm², for the two new faces together.", "The slab is bare and stoichiometric. A learned potential (PET-OMat) chose its cut and starting positions, from which r²SCAN relaxed it, with its middle held.", "The values leave out spin–orbit coupling.", "The remaining notes are on the crystal's structure and ground state.", "r²SCAN can choose the wrong magnetic order, or give one to a crystal that really has none."], "caution": "Some of these results are doubtful; see the notes after them.", "values": {"surface_energy_J_per_m2": null, "ionisation_energy_eV": null, "electron_affinity_eV": null}, "structure": {"cell": {"a": 12.987, "b": 6.112, "c": 7.847, "beta": 107.43}, "sites": [["La", "2a", 0, 0, 0], ["La", "4i", 0.3073, 0, 0.1406], ["La", "4i", 0.3076, 0, 0.6685], ["Ta", "4h", 0, 0.2348, 0.5], ["O", "4i", 0.0014, 0, 0.6844], ["O", "4i", 0.4989, 0, 0.6717], ["O", "8j", 0.156, 0.2494, 0.0788], ["O", "8j", 0.1577, 0.2606, 0.5777]], "relaxed_in": "r²SCAN", "starting_structure": "a calculated one from the Alexandria database", "slab": {"atoms": 114, "thickness_A": 28.4, "surface_cell": {"a": 7.18, "b": 9.09, "gamma": 74.4}}}, "ground_state": {"method": "r²SCAN", "program": "dft", "energy_above_hull_meV_per_atom": 38, "magnetic_order": "antiferromagnetic"}, "notes_on_the_results": {"notes": ["The slab, or the cell that it's set against, may not have kept the crystal's state of spins and orbitals, since the slab has under a quarter of that cell's gap. So its figures are unreliable, and none is given as a value.", "The remaining notes are on the crystal's structure and ground state.", "Where a spin is spread over several atoms, as here, the gap in r²SCAN was typically about half of HSE06's in our tests."], "on_the_method": {"known_error": "None applies, since it gives no value."}}, "run_times": {"this_property": ["The learned potential PET-OMat, first guess at the structure, which DFT may not use (38 atoms): 7 s on 4 vCPUs (AMD EPYC).", "The learned potential PET-OMat, screening and relaxations of candidate slabs, 4 runs: from 61 s (at most 96 atoms, 1 face) to 6.8 min (at most 200 atoms, 7 faces) on 16 vCPUs, summing to 14 min.", "r²SCAN relaxation in a fixed cell (152 atoms, 4 k-points, spin-polarised, cell with vacuum, 8 steps): 17 s on one H100 GPU.", "r²SCAN relaxation in a fixed cell, 3 runs (spin-polarised, cell with vacuum): from 7.2 min (152 atoms, 4 k-points, 8 steps) to 16 min (228 atoms, 4 k-points, 13 steps) on 32 vCPUs (AMD EPYC), summing to 38 min.", "r²SCAN relaxation in a fixed cell, 4 runs (spin-polarised, cell with vacuum): from 2.2 min (76 atoms, 24 k-points, 2 steps) to 17 min (76 atoms, 8 k-points, 17 steps) on 16 vCPUs (AMD EPYC), summing to 31 min.", "r²SCAN single point, 10 runs: from 32 s (38 atoms, 60 k-points, spin-polarised) to 11 min (114 atoms, 48 k-points, spin-polarised, cell with vacuum) on 16 vCPUs, summing to 39 min.", "r²SCAN single point (38 atoms, 66 k-points, spin-polarised): 58 s on 4 vCPUs (AMD EPYC 9R45).", "r²SCAN single point (38 atoms, 66 k-points): 3 s on one H100 GPU.", "r²SCAN single point, 2 runs (40 k-points, spin-polarised, cell with vacuum): 7.5 min (76 atoms) and 9.8 min (114 atoms) on 32 vCPUs (AMD EPYC).", "r²SCAN single point with band energies, 3 runs (spin-polarised): from 17 s (38 atoms, 18 k-points, bands at 1 k-point) to 21 min (228 atoms, 6 k-points, bands at 14 k-points, cell with vacuum) on 16 vCPUs (AMD EPYC), summing to 21 min.", "r²SCAN relaxation in a fixed cell, with its SCF unconverged (76 atoms, 24 k-points, spin-polarised, cell with vacuum): 94 min on 16 vCPUs (AMD EPYC).", "r²SCAN relaxation in a fixed cell (76 atoms, 24 k-points, spin-polarised, cell with vacuum, 4 steps): 2.7 h on 32 vCPUs (Intel Xeon).", "r²SCAN single point (114 atoms, 40 k-points, spin-polarised, cell with vacuum): 3.7 h on 32 vCPUs (AMD EPYC).", "HSE06 single point with band energies (38 atoms, 18 k-points, bands at 6 k-points, spin-polarised): 1.9 min on 32 vCPUs (AMD EPYC).", "HSE06 single point, 2 runs (76 atoms, spin-polarised, cell with vacuum): 2.6 h (6 k-points) and 3.5 h (9 k-points) on 32 vCPUs (AMD EPYC).", "Together these used 481 vCPU-hours and 20 s of an H100.", "These runs were for 3 cuts of its faces together."]}}